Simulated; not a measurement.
{"formula": "Fe2PSe3", "space_group": "Pm", "property": "band gap", "method": {"name": "HSE06, without phonons or spin–orbit coupling", "program": "dft", "known_error": "In our tests on 44 magnetic insulators of 3d metals, HSE06 missed the measured gap, mostly an edge of absorption, by 0.7 eV on average, and was usually too wide."}, "notes": ["Whether the gap is direct is judged in the zone of the magnetic cell, which is twice as large as the crystal's primitive cell and folds its bands.", "HSE06 can open a false gap in a magnetic chalcogenide, pnictide or intermetallic compound of V, Cr, Fe, Co or Ni that is really a metal, or make a real gap far too wide: in one of our tests three times the measured one.", "The remaining notes are on the crystal's structure and ground state.", "Without a U, r²SCAN can turn an insulating sulfide or selenide with moments into a metal, as r²SCAN did GaV₄S₈ in our tests, though most such metals had no gap in HSE06 either.", "r²SCAN can give a metal moments that are too large, or that the real one lacks, and can choose the wrong order."], "values": {"band_gap_eV": 0.48, "gap_type": "indirect", "least_direct_gap_eV": 0.54}, "structure": {"cell": {"a": 4.784, "b": 3.458, "c": 5.733, "beta": 90.04}, "sites": [["Fe", "1a", 0, 0, 0], ["Fe", "1b", 0.4824, 0.5, 0.486], ["P", "1a", 0.1946, 0, 0.3544], ["Se", "1a", 0.8071, 0, 0.615], ["Se", "1b", 0.2875, 0.5, 0.8626], ["Se", "1b", 0.7074, 0.5, 0.1233]], "relaxed_in": "r²SCAN", "starting_structure": "a calculated one from the Open Quantum Materials Database"}, "ground_state": {"method": "r²SCAN", "program": "dft", "energy_above_hull_meV_per_atom": 76, "band_gap_eV": 0.0, "magnetic_order": "antiferromagnetic"}, "run_times": {"this_property": ["HSE06 single point with band energies, 4 runs (12 atoms, 80 k-points, spin-polarised): from 52 s (bands at 6 k-points) to 79 s (bands at 11 k-points) on 16 vCPUs (AMD EPYC), summing to 4.6 min.", "PBEsol+U single point, 2 runs (12 atoms, 18 k-points, spin-polarised): 8 s each on 4 vCPUs (AMD EPYC).", "PBEsol+U search for the lowest filling of the orbitals (12 atoms, 18 k-points, spin-polarised, light settings): 3.6 min on 4 vCPUs (AMD EPYC).", "Together these used 88 vCPU-minutes."]}}